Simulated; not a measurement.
{"formula": "BaSnO3", "space_group": "Pm-3m", "property": "relaxed structure and ground state", "method": {"name": "r²SCAN", "program": "dft", "spin_orbit_shift_from": {"band gap": "r²SCAN+SOC", "formation energy": "r²SCAN+SOC"}, "in_general": "The crystal is relaxed with density functional theory in a plane-wave PAW code, using r²SCAN, a meta-GGA functional, with spin. DFT starts from a learned potential's guess (PET-MAD or PET-OMat) where that lies near the starting structure, and from the starting structure too where the guess goes far. A few collinear magnetic orders are tried wherever a moment survives, and the relaxation keeps the starting symmetry unless such an order lowers it. All this is at 0 K, for perfectly ordered crystals, without zero-point energy, spin–orbit coupling, a Hubbard U or long-range dispersion forces."}, "values": {"volume_Å3_per_atom": 14.1, "density_g_per_cm3": 7.16, "formation_energy_eV_per_atom": -2.463, "cohesive_energy_eV_per_atom": 5.23, "band_gap_eV": 1.56, "least_direct_gap_eV": 2.04, "formation_energy_with_spin_orbit_eV_per_atom": -2.458, "band_gap_with_spin_orbit_eV": 1.57, "magnetic_order": "none"}, "structure": {"cell": {"a": 4.131}, "sites": [["Ba", "1a", 0, 0, 0], ["Sn", "1b", 0.5, 0.5, 0.5], ["O", "3c", 0, 0.5, 0.5]], "relaxed_in": "r²SCAN", "starting_structure": "a measured one from the Crystallography Open Database", "before_relaxation": {"space_group": "Pm-3m", "cell": {"a": 4.108}, "sites": [["Ba", "1a", 0, 0, 0], ["Sn", "1b", 0.5, 0.5, 0.5], ["O", "3c", 0, 0.5, 0.5]]}}, "measured": ["Measured at an unlisted temperature: a = 4.108 Å (Megaw, Proceedings of the Physical Society, London 58, 133, 1946; COD 1538370). Cells that old were often given in kX units, and so may be 0.2% too short. The relaxed volume is 1.7% larger."], "notes_on_the_results": {"notes": ["Relaxed BaSnO₃: space group Pm-3m, 5 atoms in the primitive cell, 14.10 Å³ per atom, 7.16 g/cm³", "Neighbours: Ba has 12 O at 2.92 Å [BaO₁₂ cuboctahedron]. Sn has 6 O at 2.07 Å [SnO₆ octahedron]. O has 2 Sn at 2.07 Å (180° apart) and 4 Ba at 2.92 Å. The shortest Ba–Sn distance is 3.58 Å.", "Formation energy: −2.463 eV per atom, from bcc Ba (space group Im-3m), grey Sn (space group Fd-3m) and O₂ molecules.", "Magnetism: no moments survive from a start with parallel spins.", "Band gap (r²SCAN): 1.56 eV, indirect, from R to Γ. The least direct gap is 2.04 eV, at Γ.", "Band gap in r²SCAN, with spin–orbit coupling: 1.57 eV, against 1.56 eV without it. With it the least direct gap is 2.00 eV.", "In r²SCAN the coupling raises the formation energy by 0.005 eV per atom, to −2.458."]}, "run_times": {"this_calculation": ["r²SCAN single point, 3 runs (5 atoms): from 1 s (5×5×5 k-mesh) to 17 s (128 k-points, spin-polarised) on 4 vCPUs, summing to 21 s.", "r²SCAN relaxation (5 atoms, 128 k-points, 3 steps): 4 s on 4 vCPUs (Intel Xeon).", "r²SCAN single point with band energies, 2 runs (5 atoms, 128 k-points): 7 s (bands at 49 k-points) and 10 s (bands at 4 k-points) on 4 vCPUs (Intel Xeon).", "r²SCAN+SOC single point with band energies (5 atoms, 5×5×5 k-mesh, bands at 8 k-points): 4 s on 4 vCPUs (Intel Xeon 6975P-C).", "Together these used 3.1 vCPU-minutes."]}}